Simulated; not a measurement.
{"formula": "NaAgPuBr5", "space_group": "C2/c", "property": "magnetic ground state among collinear orders", "method": {"name": "r²SCAN+U (U = 1 eV on Pu)", "program": "dft", "known_error": "Our tests don't give its error for the magnetic order of a compound of Np or Pu, and it can choose the wrong order, or give one to a crystal that really has none."}, "notes": ["The moments are spins alone, and a site's is that within a sphere whose radius is about 0.4 of its atom's shortest bond.", "The values with spin–orbit coupling rest on a further run, with no atom moved and the spins started along c. All the others leave it out. A small change in an actinide's spin doesn't show that the coupling matters little.", "The moments on plutonium are the spins alone, without the orbital moment, which opposes the spin and is usually as large or larger. The real moments on plutonium, and their order, may be quite different, or they may vanish. With five 5f electrons plutonium's real moment is about 1 μB at most, and with six it is zero, so a larger spin here doesn't mean a larger real moment.", "With spin–orbit coupling a gap in r²SCAN+U is usually too narrow, so it needn't be nearer the real one than the gap without."], "caution": "Some of these results are doubtful; see the notes after them.", "values": {"magnetic_order": "ferromagnetic", "kind_of_order_is_decided_in_this_method": false, "net_moment_μB_per_formula_unit": 5.0, "magnetisation_T": 0.21, "site_moments_μB": {"Pu": 4.81}, "with_spin_orbit": {"sizes_of_spin_moments_μB": {"Pu": 4.65}, "net_spin_moment_μB_per_formula_unit": 4.86}, "without_it_on_the_same_k_points": {"sizes_of_spin_moments_μB": {"Pu": 4.81}, "net_spin_moment_μB_per_formula_unit": 5.0}, "list_of_orders": [{"order": "parallel spins", "energy_meV_per_magnetic_atom": 0}, {"order": "spins opposed in none of the Pu–Pu pairs at 5.27 Å and all at 7.87 Å", "energy_meV_per_magnetic_atom": 0.0}, {"order": "spins opposed in half of the Pu–Pu pairs at 5.27 Å and none at 7.87 Å", "energy_meV_per_magnetic_atom": 1.1}, {"order": "spins opposed in half of the Pu–Pu pairs at 5.27 Å and all at 7.87 Å", "energy_meV_per_magnetic_atom": 1.1}, {"order": "spins opposed in all of the Pu–Pu pairs at 5.27 Å and all at 7.87 Å", "energy_meV_per_magnetic_atom": 2.2}]}, "structure": {"cell": {"a": 8.14, "b": 13.463, "c": 10.533, "beta": 109.12}, "sites": [["Na", "4e", 0, 0.4443, 0.25], ["Ag", "4e", 0, 0.7225, 0.25], ["Pu", "4a", 0, 0, 0], ["Br", "4e", 0, 0.0914, 0.25], ["Br", "8f", 0.1657, 0.4059, 0.9557], ["Br", "8f", 0.1911, 0.1692, 0.6375]], "relaxed_in": "r²SCAN+U (U = 1 eV on Pu)", "starting_structure": "a calculated one from the Alexandria database"}, "ground_state": {"method": "r²SCAN+U", "program": "dft", "energy_above_hull_meV_per_atom": 42}, "notes_on_the_results": {"notes": ["By their coarse meshes of k-points, the list's energies can be several meV off.", "The magnetic order is undecided, since the lowest states are too close to rank with confidence. One of them has opposed spins and no net moment, and the values are for another.", "This is the lowest state found from six collinear starts. The list's distances and energies, per Pu, are from rougher runs with fewer k-points, on the structure relaxed from parallel spins. With the full k-points, and relaxed only where that promised a gain, the best other state lies within 0.1 meV per Pu of it. The gap depends on the order: in r²SCAN+U and on the same k-points, another state, with opposed spins and no net moment, has a gap that is 0.05 eV wider. In the rougher runs, an opposed order at +2.2 meV per Pu has a gap in r²SCAN+U that is 0.14 eV wider than parallel spins'. The list leaves out further states, from +2.5 up.", "The electrons with a U may settle in several states, and this is the lowest that a search found in this cell."]}}